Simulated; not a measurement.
{"material": "amorphous Ta₆₈Sr₃₂ oxide", "family": "amorphous high-κ oxides", "design": {"base": "Ta", "second": "Sr", "second_percent": 32, "third": null, "third_percent": 0, "fourth": null, "fourth_percent": 0, "nitrogen": 0}, "nominal_atomic_percent": {"O": 66.89, "Sr": 10.6, "Ta": 22.52}, "method": "One cell of this glass, which learned potentials quenched from the melt and DFT then relaxed. One cell's values scatter about the glass's. Springs kept the hot anions from pairing. So fast a quench leaves more disorder than a real glass has, and the composition may really crystallise or unmix. VASP then calculated the cells in r²SCAN+rVV10 at one k-point, without spin. A cell counts as relaxed if no force is over 0.15 eV/Å. A learned potential proposes how the ions follow a strain or a field, and directions in which it slides are pinned. That can leave one cell's modulus a fifth too high. The moduli are Voigt's averages, an upper bound. Neighbours are counted within 1.32 times the cation's usual distance to its three nearest anions, and their means are over the cations. The mean bond length averages each kind of bond's median. The formation energy is from the elements' crystals and molecules, whose runs had their own cutoff and k-meshes, with no correction. The electrons' responses are plain r²SCAN's. The spectrum is of independent electrons on a finer mesh, with the empty bands raised by HSE06's shift. Tauc's line is fitted where α is 30,000 to 200,000 per cm, and no gap is given where it ends well below the cells' lowest transitions. The index is at 633 nm, from ε∞ in a finite field, with that spectrum's dispersion.", "check_against_measurements": {"summary": "Against measurements on dense films and bulk glasses of oxides and oxynitrides, this method's mean error, and its root-mean-square error in a change, were: density 1% low and 5% (45 cases); Young's modulus 18% low and 21% (29 cases); index 1% high and 3% (34 cases); dielectric constant κ 3% low and 37% (76 cases); Tauc gap 13% low and 23% (31 cases, and 1 with no value). Over amorphous materials of all sorts, they were 1% high and 2% for 50 bond lengths, and 1% high and 13% for 53 coordination numbers. No formation energy or thermal conductivity was compared.", "properties": {"density": {"bar": "met", "least_change_taken_as_resolved": "12%"}, "Young's modulus": {"bar": "missed, with an error in a change of 21% (23% among films), against a bar of 11% and 64% for predicting no change", "least_change_taken_as_resolved": "26%"}, "refractive index": {"bar": "missed, with an error in a change of 4.1% among films, against a bar of 3.5% and 19% for predicting no change", "least_change_taken_as_resolved": "7%"}, "dielectric constant κ": {"bar": "missed, with an error in a change of 37% (45% among films), against a bar of 15% and 90% for predicting no change", "least_change_taken_as_resolved": "57%"}, "Tauc gap": {"bar": "missed, with an error in a change of 23%, against a bar of 9% and 39% for predicting no change", "least_change_taken_as_resolved": "26%"}, "mean bond length": {"bar": "missed, with an error in a change of 2.7% among films, against a bar of 2% and 22% for predicting no change", "least_change_taken_as_resolved": "4%"}, "mean coordination number": {"bar": "missed, with an error in a change of 13% (15% among films), against a bar of 10% and 69% for predicting no change", "least_change_taken_as_resolved": "17%"}}}, "atoms_in_the_cell": {"O": 66, "Sr": 11, "Ta": 22}, "density_g_per_cm3": 6.612, "youngs_modulus_gpa": 79.851, "mean_coordination": 6.212, "mean_bond_length_angstrom": 2.2, "formation_energy_ev_per_atom": -3.163, "static_dielectric_constant": 15.803, "refractive_index": 1.936, "tauc_gap_ev": 4.957, "bulk_modulus_gpa": 66.564, "shear_modulus_gpa": 30.711, "electronic_dielectric_constant": 3.619, "hse06_gap_between_levels_at_gamma_ev": 4.893, "failures": [], "structure_from_the_learned_potential": {"cubic_cell_side_angstrom": 11.538, "positions_angstrom": {"O": [[10.727, 5.055, 10.739], [2.84, 0.321, 7.425], [0.763, 3.174, 3.678], [2.954, 4.18, 2.436], [10.919, 7.317, 2.394], [9.006, 2.761, 3.076], [6.99, 9.262, 1.409], [10.64, 9.927, 1.52], [4.384, 9.911, 6.527], [10.982, 2.067, 0.841], [5.932, 6.134, 6.816], [8.579, 10.638, 11.152], [2.599, 4.324, 5.053], [1.542, 5.733, 8.736], [1.173, 3.445, 7.672], [7.089, 8.696, 5.822], [4.257, 1.971, 11.354], [3.728, 4.16, 7.462], [11.421, 11.174, 11.048], [4.461, 2.108, 2.584], [7.831, 2.038, 8.806], [1.406, 3.15, 10.446], [11.453, 10.057, 4.861], [9.181, 8.246, 7.349], [2.894, 11.081, 4.757], [11.041, 0.816, 3.388], [8.651, 5.907, 0.945], [6.063, 0.085, 5.613], [11.447, 7.458, 7.95], [6.251, 8.548, 8.303], [5.965, 4.347, 9.136], [8.05, 0.368, 1.989], [10.43, 4.796, 8.072], [4.929, 9.327, 3.367], [4.402, 8.309, 0.507], [10.76, 11.059, 7.608], [1.104, 9.935, 2.798], [3.942, 2.041, 5.12], [1.068, 9.579, 9.066], [2.742, 7.204, 2.609], [7.746, 3.287, 0.369], [6.558, 3.141, 6.383], [0.782, 0.776, 5.902], [1.883, 0.736, 0.313], [5.405, 11.528, 1.121], [7.704, 6.518, 9.072], [6.798, 4.359, 2.755], [3.23, 7.859, 9.256], [2.553, 6.796, 6.61], [1.82, 9.329, 6.758], [10.594, 2.543, 9.595], [5.17, 1.228, 7.681], [7.462, 10.994, 7.766], [1.094, 0.836, 9.05], [10.465, 4.516, 2.1], [0.284, 5.415, 5.901], [9.084, 9.517, 3.415], [8.516, 1.304, 5.99], [1.015, 6.197, 0.723], [3.761, 5.86, 0.034], [10.261, 7.806, 11.192], [3.178, 10.536, 1.396], [1.602, 8.813, 0.167], [8.679, 5.936, 6.383], [10.691, 7.647, 4.973], [2.149, 1.176, 2.882]], "Sr": [[6.837, 1.842, 3.879], [4.934, 4.079, 1.062], [10.069, 9.459, 9.491], [3.173, 8.57, 4.772], [10.604, 2.146, 7.111], [8.514, 4.301, 9.707], [5.315, 7.06, 10.042], [9.212, 10.357, 5.844], [0.948, 5.61, 3.363], [3.232, 2.18, 9.021], [7.114, 1.045, 11.092]], "Ta": [[6.183, 9.82, 6.927], [4.126, 0.39, 6.048], [1.049, 11.518, 4.26], [10.841, 8.966, 3.321], [1.084, 10.92, 7.717], [8.358, 4.238, 1.828], [1.097, 10.422, 0.841], [7.582, 7.202, 7.392], [7.118, 1.353, 7.264], [0.289, 1.55, 10.645], [0.287, 4.421, 9.308], [5.108, 9.642, 1.629], [3.677, 0.927, 1.253], [1.823, 7.928, 8.13], [2.007, 4.924, 6.727], [10.456, 6.652, 6.554], [10.839, 2.554, 2.612], [2.673, 7.162, 0.78], [8.614, 10.294, 1.424], [5.572, 4.406, 7.368], [10.57, 6.373, 0.642], [2.81, 2.87, 3.676]]}}, "structure_relaxed_by_dft": {"cubic_cell_side_angstrom": 11.465, "positions_angstrom": {"O": [[10.5, 5.089, 10.61], [2.972, 0.272, 7.531], [0.788, 3.207, 3.737], [2.952, 4.195, 2.392], [10.941, 7.316, 2.345], [8.987, 2.833, 3.125], [6.964, 9.24, 1.459], [10.598, 9.984, 1.563], [4.304, 9.822, 6.392], [10.931, 2.076, 0.861], [5.874, 5.666, 6.722], [8.477, 10.61, 11.072], [2.669, 4.429, 5.005], [1.499, 5.751, 8.714], [1.061, 3.523, 7.604], [7.015, 8.46, 5.672], [4.352, 1.967, 11.312], [3.627, 4.054, 7.478], [11.305, 11.183, 10.969], [4.449, 2.116, 2.624], [7.936, 1.85, 8.713], [1.367, 3.235, 10.4], [11.398, 10.046, 4.878], [9.014, 8.011, 7.356], [2.925, 11.079, 4.691], [10.958, 0.881, 3.443], [8.585, 5.989, 1.064], [5.993, 0.074, 5.652], [11.361, 7.525, 7.951], [5.999, 8.272, 8.066], [5.942, 4.021, 9.038], [8.016, 0.457, 1.961], [10.324, 4.96, 7.954], [4.865, 9.184, 3.372], [4.444, 8.272, 0.399], [10.712, 10.952, 7.558], [1.124, 9.907, 2.84], [3.9, 2.104, 5.149], [1.097, 9.588, 9.099], [2.696, 7.24, 2.351], [7.689, 3.35, 0.391], [6.819, 2.986, 6.196], [0.906, 0.782, 5.934], [1.919, 0.782, 0.225], [5.38, 11.448, 1.195], [7.507, 6.306, 8.882], [6.758, 4.352, 2.802], [2.922, 7.696, 9.683], [2.698, 6.812, 6.772], [1.823, 9.258, 6.792], [10.528, 2.616, 9.501], [5.193, 1.636, 7.566], [7.287, 10.763, 7.751], [1.062, 0.93, 8.944], [10.466, 4.538, 2.056], [0.385, 5.562, 5.838], [9.019, 9.481, 3.391], [8.576, 1.037, 5.932], [0.994, 6.184, 0.48], [3.787, 5.736, 11.426], [10.103, 7.873, 11.157], [3.148, 10.496, 1.401], [1.502, 8.836, 0.176], [8.612, 5.821, 6.147], [10.566, 7.679, 4.976], [2.113, 1.226, 2.825]], "Sr": [[6.862, 1.826, 3.847], [4.968, 4.083, 1.099], [9.935, 9.446, 9.422], [3.036, 8.517, 4.686], [10.562, 2.053, 7.049], [8.42, 4.187, 9.561], [5.231, 6.855, 9.855], [9.186, 10.061, 5.872], [1.036, 5.636, 3.255], [3.225, 2.192, 9.104], [7.015, 1.093, 11.047]], "Ta": [[6.092, 9.607, 6.77], [4.074, 0.413, 6.024], [1.039, 0.032, 4.233], [10.785, 8.917, 3.347], [1.119, 10.859, 7.693], [8.319, 4.287, 1.868], [1.08, 10.424, 0.866], [7.376, 6.908, 7.159], [7.17, 1.226, 7.164], [0.273, 1.577, 10.58], [0.247, 4.434, 9.262], [5.073, 9.541, 1.635], [3.671, 0.942, 1.275], [1.764, 7.862, 8.236], [2.043, 4.966, 6.709], [10.334, 6.584, 6.583], [10.803, 2.617, 2.623], [2.675, 7.134, 0.5], [8.579, 10.289, 1.428], [5.504, 3.9, 7.284], [10.488, 6.402, 0.608], [2.807, 2.925, 3.678]]}}, "run_times": ["melt and quench on the learned potential PET-MAD-S 1.6 (with VASP's single points, to correct its pressure), 4 runs (97 atoms): 5,603 to 6,103 s each on 4 vCPUs (AMD EPYC, Intel Xeon).", "r²SCAN+rVV10 relaxation in VASP, 6 runs (97 to 99 atoms): 353 to 2,079 s each on 16 vCPUs (AMD EPYC, Intel Xeon).", "r²SCAN response to a field in VASP, 4 runs (97 to 99 atoms): 1,076 to 1,367 s each on 16 vCPUs (AMD EPYC, Intel Xeon).", "r²SCAN+rVV10 force constants in VASP, 4 runs (97 to 99 atoms): 404 to 611 s each on 16 vCPUs (AMD EPYC, Intel Xeon).", "r²SCAN+rVV10 elastic constants in VASP, 6 runs (97 to 99 atoms): 719 to 1,554 s each on 16 vCPUs (AMD EPYC, Intel Xeon).", "HSE06 levels in VASP, 4 runs (97 to 99 atoms): 171 to 389 s each on 16 vCPUs (AMD EPYC, Intel Xeon).", "r²SCAN optical spectrum in VASP, 4 runs (97 to 99 atoms): 408 to 1,042 s each on 16 vCPUs (AMD EPYC, Intel Xeon).", "melt and quench on the learned potential PET-MAD-S 1.6, 2 runs (99 atoms): 3,950 to 7,600 s each on 4 vCPUs (AMD EPYC, Intel Xeon)."]}